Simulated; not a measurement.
{"formula": "Tl4La3InS8", "space_group": "R-3m", "property": "relaxed structure and formation energy", "method": {"name": "r²SCAN+rVV10", "program": "our DFT code"}, "notes": ["A learned potential took the relaxation's first steps, and DFT finished it. No distortion of lower symmetry was looked for, except any that an order of spins or orbitals brings, so the crystal may be unstable against one.", "The values with spin–orbit coupling rest on a further run, with no atom moved. All the others leave it out. In our tests on six compounds, our DFT code and VASP differed by 0.01 eV per atom on average in the coupling's effect on the formation energy.", "The hull is built from a list of measured and predicted phases of these elements, in the same method. Most of those were relaxed by a learned potential and then loosely by DFT, which in a few left the potential's cell as it was.", "Without spin–orbit coupling, which lowers free atoms of Tl, Pb, Bi and Po, the cohesive energy is too high.", "A label such as Tl1 counts that element's sites, in the structure's order.", "Our list of phases has no other structure of this formula, so none was compared."], "caution": "Some of these results are doubtful; see the notes after them.", "structure": {"cell": {"a": 8.301, "c": 22.264}, "sites": [["Tl", "3a", 0, 0, 0], ["Tl", "9e", 0.5, 0, 0], ["La", "9d", 0.5, 0, 0.5], ["In", "3b", 0, 0, 0.5], ["S", "6c", 0, 0, 0.2368], ["S", "18h", 0.1575, 0.8425, 0.5681]], "relaxed_in": "r²SCAN+rVV10", "before_relaxation": {"source": "a calculated one from the Alexandria database", "space_group": "R-3m", "cell": {"a": 8.386, "c": 22.453}, "sites": [["Tl", "3a", 0, 0, 0], ["Tl", "9e", 0.5, 0, 0], ["La", "9d", 0.5, 0, 0.5], ["In", "3b", 0, 0, 0.5], ["S", "6c", 0, 0, 0.2353], ["S", "18h", 0.1587, 0.8413, 0.5674]]}}, "values": {"formation_energy_eV_per_atom": -1.435, "energy_above_hull_meV_per_atom": 56, "cohesive_energy_eV_per_atom": 4.52, "band_gap_eV": 0.26, "density_g_per_cm3": 6.02, "volume_Å3_per_atom": 27.68, "magnetic_order": "none", "formation_energy_with_spin_orbit_eV_per_atom": -1.396, "band_gap_with_spin_orbit_eV": 0.22, "dimensions_of_bonding": 3, "is_polar": false, "nearest_neighbours_Å": {"In–S": 2.73, "La–S": 2.86, "Tl–S": 3.2}, "neighbours": {"Tl1": "6 S at 3.35 Å [TlS₆ octahedron, angles 82 to 98°]", "Tl2": "6 S (4 at 3.20 and 2 at 3.22 Å) [TlS₆ octahedron, angles 76 to 104°]", "La": "6 S (2 at 2.86 and 4 at 2.89 Å) [LaS₆ octahedron, angles 82 to 98°]", "In": "6 S at 2.73 Å [InS₆ octahedron]", "S1": "3 La at 2.86 Å and 3 Tl at 3.22 Å", "S2": "1 In at 2.73 Å, 2 La at 2.89 Å and 3 Tl (2 at 3.20 and 1 at 3.35 Å)"}, "lowest_mixture_of_other_formulas": [{"formula": "TlLa5S8", "space_group": "I-4", "share_of_atoms": 0.525, "formation_energy_eV_per_atom": -2.313, "structure_is_from": "the Materials Project"}, {"formula": "Tl3InS3", "space_group": "P2_1/m", "share_of_atoms": 0.438, "formation_energy_eV_per_atom": -0.595, "structure_is_by_analogy": true}, {"formula": "Tl2S", "space_group": "P3", "share_of_atoms": 0.037, "formation_energy_eV_per_atom": -0.418, "structure_is_from": "the Materials Project"}], "energy_above_that_mixture_meV_per_atom": 56}, "notes_on_the_results": {"notes": ["Through its 6 S, Tl1 shares edges with 6 Tl and 6 La, and corners with 6 In. Through its 6 S, Tl2 shares edges with 6 Tl, 4 La and 2 In, and corners with 6 La. Through its 6 S, La shares edges with 6 Tl, 4 La and 2 In, and corners with 6 Tl. Through its 6 S, In shares edges with 6 Tl and 6 La, and corners with 6 Tl.", "The formation energy is relative to hcp Tl, double hcp La, fcc In and orthorhombic S₈.", "No moments survive from a start with parallel spins.", "Whether the band gap is direct is left open, since the calculated cell is nearly 4 copies of a smaller one, whose bands it folds together.", "Spin–orbit coupling changes the gap by at most a third, and on average narrows the direct gaps by under a third of the least one, so the bands are taken not to be inverted by it.", "In r²SCAN+rVV10, a gap as narrow as this crystal's is often half the real one, or less."], "on_the_method": {"known_error": "On compounds with a large volume per atom in our tests, it missed measured formation enthalpies by 0.06 eV per atom and volumes by 1.7% on average. Its competing phases and elements may have used any of our builds. Put on one zero, their energies agreed within 0.13 meV per atom in nine of ten, but about one magnetic run in fifty ended in another state."}}, "run_times": {"relaxation_and_ground_state": ["The learned potential PET-MAD, first guess at the structure, which DFT may not use (16 atoms): 16 s on 4 vCPUs (Intel Xeon).", "Our DFT code, r²SCAN+rVV10 single point, 2 runs (16 atoms): 10 s (3×3×3 k-mesh) and 19 s (25 k-points, spin-polarised) on 4 vCPUs (Intel Xeon).", "Our DFT code, r²SCAN+rVV10 relaxation, 2 runs (16 atoms): 9 s (25 k-points, 6 steps) and 9 s (108 k-points, 2 steps) on 16 vCPUs (Intel Xeon).", "Our DFT code, r²SCAN+rVV10 single point with band energies, 2 runs (16 atoms, 4×4×4 k-mesh): 6 s (bands at 52 k-points) and 13 s (bands at 21 k-points) on 16 vCPUs.", "Our DFT code, r²SCAN+rVV10+SOC single point with band energies, 2 runs (16 atoms, 3×3×3 k-mesh): 18 s (bands at 9 k-points) and 20 s (with a search for the band edges over many further k-points) on 16 vCPUs (Intel Xeon).", "Together these used 23 vCPU-minutes."]}}